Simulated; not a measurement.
{"property": "how strain changes a hop's barrier", "host": "polar Hf0.5Zr0.5O2 with its cations ordered", "formula": "HfZrO4", "defect": "an interstitial Pd", "symbol": "Pd_i", "method": "Plane-wave PAW DFT, in a supercell of 144 sites with one k-point away from Γ, Gaussian smearing of 0.01 eV and no symmetry, at 0 K and without vibrations, dispersion or spin–orbit coupling. The starts are the lowest form and the highest saddle of the lowest path for long-range travel that a search with elastic bands had found in r²SCAN, without strain and with an older build. r²SCAN relaxed the atoms to 0.005 eV/Å without strain, and to 0.01 at each strain of the series. The saddle, to twice those forces, came from a minimum-mode search that tested its curvature and order once but not its ends, and was mostly followed by relaxations across that mode and our own Newton steps along it. HSE06 and PBEsol each moved the atoms again, without strain. Each method has its own lattice and elastic constants, and its cutoff's middle is 570 eV in r²SCAN, 510 eV in HSE06 and 510 eV in PBEsol. Each relaxed cell was searched for lower electronic states. A strained one starts from the unstrained structure and magnetic order, so another form may come lower under strain. Dipoles come from the stress less the perfect supercell's, averaged over the defect's own symmetry.", "known_error": "This kind missed its check against measurements. The main methods missed five measured migration volumes, all small, by 93% of their mean size on average. Only one was in a host with a gap, germanium, where r²SCAN has the right sign but over twice the size. No saddle's anisotropy was checked. A migration volume can depend on the supercell's size, mostly in oxides and Ge. In r²SCAN a larger supercell changed 13 of 77 migration volumes by over 10% and 0.5 Å³, with a median of 19% among those. Ten of them were among the 32 in oxides, and two among the five in Ge.", "definitions": "Strain and stress are positive in tension. The conventional cell's a lies along x and its b in the plane of x and y, and tensors are listed as xx, yy, zz, yz, xz and xy. The elastic dipole is minus the formation energy's slope in the strain, with the atoms' chemical potentials fixed. The relaxation volume is that energy's slope in the pressure, where 1 Å³ is 6.24 meV/GPa. It's the crystal's change of volume at a fixed number of sites. An atom's listed neighbours are only its nearest, and may leave out bonds that are over about a tenth longer. The barrier is the saddle's energy over the lowest form's, which needn't lie beside it, and leaves out the defect's formation. The migration dipole is the saddle's less the mean over the lowest form's orientations, and a positive migration volume means that pressure raises the barrier. Under biaxial strain the crystal is a film on the named plane with a free face, and under uniaxial stress a bar along the named direction with free sides, both by linear elasticity.", "notes": ["Another saddle on the path lay within 0.15 eV of this one, and could become the highest under strain.", "Another form lay within 0.15 eV of the lowest, and could fall below it under strain.", "This charge needn't be the stable one at a given Fermi level.", "The series changes the barrier by more than the margin at which the search met another path's top. No such rival was strained, so at the larger strains this needn't be the barrier to travel.", "Without strain, one such path runs only along one line, or any equivalent one, and the search found none as low that spreads further.", "At a biaxial strain of -2% in r²SCAN, the saddle may have changed its form, as an atom moved 0.35 Å."], "host_crystal": {"space_group": "Pc", "a_b_c_Å": {"r²SCAN": [5.265, 5.051, 5.078], "HSE06": [5.256, 5.046, 5.072], "PBEsol": [5.242, 5.034, 5.056]}, "β_in_r²SCAN_degrees": 90.2, "volume_per_atom_Å3": {"r²SCAN": 11.25, "HSE06": 11.21, "PBEsol": 11.12}, "bulk_modulus_GPa": {"r²SCAN": 214, "HSE06": 215, "PBEsol": 215}, "elastic_constants_in_r²SCAN_GPa": {"C11": 374, "C12": 143, "C13": 108, "C15": -1, "C22": 404, "C23": 130, "C25": 3, "C33": 395, "C35": 2, "C44": 92, "C46": -2, "C55": 89, "C66": 130}, "band_gap_eV": {"r²SCAN": 4.47, "HSE06": 5.63, "PBEsol": 3.93}, "gap_under_pressure_meV_per_GPa": {"r²SCAN": 13.0, "HSE06": 10.9, "PBEsol": 14.0}}, "lowest_form": {"charge": 0, "net_spin_μB": 0, "structure_in_r²SCAN": {"point_group_within_0.1_Å": "1", "in_words": "One Pd lies between the sites, with 4 O at 2.17 to 2.31 Å, 2 Zr at 2.46 to 2.56 Å and 1 Hf at 2.46 Å. One O has 2 Hf at 2.06 Å, 1 Pd at 2.17 Å, 1 O at 2.46 Å and 1 Zr at 2.58 Å, and lies 0.82 Å from a site of O, which in the perfect crystal has 3 neighbours at a mean 2.11 Å. The host's other largest moves are Hf by 0.39 Å, Zr by 0.36 Å, O by 0.33 Å and O by 0.32 Å.", "nearest_atoms_Å": ["O -0.03 -0.51 0.96", "Pd 0.03 0.51 -0.96", "Hf -1.87 -1.44 0.93", "Hf 0.97 1.28 1.19", "O 1.41 0.10 -2.58", "O -0.97 2.43 -0.47", "O -1.37 -0.50 -2.49", "O -1.50 -0.56 2.93", "Zr 0.53 -1.72 -1.89", "Zr -2.29 1.27 -1.72", "Zr 0.39 -1.42 3.33", "O 1.35 0.35 2.99"]}, "Bader_charges_and_volumes_in_r²SCAN": "Pd +0.12 e and 14.3 Å³; O -1.27 e and 11.3 Å³; the perfect host's Hf +2.73 e and 9.8 Å³; the perfect host's O -1.36 e and 12.0 Å³; the perfect host's Zr +2.70 e and 9.9 Å³", "elastic_dipole_eV": {"r²SCAN": [20.6, 16.4, 23.6, 7.4, 3.8, -0.4], "HSE06": [20.8, 16.6, 23.8, 7.1, 4.2, -0.7], "PBEsol": [19.5, 15.7, 22.2, 7.2, 3.6, -0.5]}, "relaxation_volume_Å3": {"r²SCAN": 15.2, "HSE06": 15.3, "PBEsol": 14.4}}, "saddle": {"charge": 0, "net_spin_μB": 0, "structure_in_r²SCAN": {"point_group_within_0.1_Å": "1", "in_words": "One Pd lies between the sites, with 2 O at 1.99 to 2.02 Å, 1 O at 2.25 Å, 1 Zr at 2.33 Å, 1 Hf at 2.50 Å and 1 Zr at 2.73 Å. One O has 1 Pd at 1.99 Å, 2 Zr at 2.21 to 2.33 Å and 1 Hf at 2.32 Å, and lies 0.68 Å from a site of O, which in the perfect crystal has 3 neighbours at a mean 2.11 Å. The host's other largest moves are O by 0.58 Å and Zr by 0.51 Å.", "nearest_atoms_Å": ["O -0.46 -0.80 0.36", "Pd 0.46 0.80 -0.36", "O 0.94 2.71 -0.87", "Zr 1.63 -1.43 0.69", "O 2.63 0.20 -0.19", "Hf -0.71 -1.40 -1.86", "Zr -1.41 1.24 0.96", "Hf 2.18 1.40 -2.08"]}, "Bader_charges_and_volumes_in_r²SCAN": "Pd +0.08 e and 15.3 Å³; O -1.25 e and 10.6 Å³", "elastic_dipole_eV": {"r²SCAN": [30.2, 23.7, 23.0, -1.8, -8.8, 0.5], "HSE06": [30.2, 23.2, 23.0, -1.6, -9.3, 0.7], "PBEsol": [28.5, 21.6, 22.0, -2.0, -7.9, 0.3]}, "relaxation_volume_Å3": {"r²SCAN": 19.4, "HSE06": 19.3, "PBEsol": 18.0}}, "hop": {"largest_moves_between_its_ends": "Pd by (1.5, 0.0, 2.5) Å and O by (0.0, 0.0, -0.9) Å", "barrier_eV": {"r²SCAN": 0.97, "HSE06": 0.91, "PBEsol": 0.91}, "migration_dipole_eV": {"r²SCAN": [9.6, 7.3, -0.6, -1.8, -12.7, 0.5], "HSE06": [9.4, 6.7, -0.8, -1.6, -13.5, 0.7], "PBEsol": [9.0, 5.9, -0.2, -2.0, -11.5, 0.3]}, "migration_volume_Å3": {"r²SCAN": 4.2, "HSE06": 4.0, "PBEsol": 3.6}, "slopes_of_the_barrier": {"meV_per_%_of_biaxial_strain": {"(0 0 1)": {"r²SCAN": -173, "HSE06": -167, "PBEsol": -149}}, "meV_per_%_of_strain_under_uniaxial_stress": {"[1 0 0]": {"r²SCAN": -72, "HSE06": -74, "PBEsol": -68}}}, "classical_rates_with_an_assumed_prefactor_of_1e13_per_s": {"at_400_°C": {"log10_of_hops_per_s": {"r²SCAN": 5.8, "HSE06": 6.2, "PBEsol": 6.2}, "factor_at_1_GPa_of_pressure": {"r²SCAN": 0.64, "HSE06": 0.65, "PBEsol": 0.68}, "range_of_the_methods_in_decades": 0.4}}}, "agreement_of_the_methods": "Each of the defect's volumes and slopes has 3 methods. Of the 5 that aren't close to zero, they agree on every sign, and their range is a median 8% of the largest size.", "series_in_r²SCAN": {"hydrostatic_pressure": {"volume_change_%": [-1.5, 0.0, 1.5], "pressure_GPa": [3.35, 0.0, -3.07], "lowest_form": {"change_in_formation_energy_meV": [306, 0, -305], "mean_distance_from_Pd_to_its_4_nearest_O_Å": [2.205, 2.215, 2.224]}, "saddle": {"change_in_formation_energy_meV": [395, 0, -383], "mean_distance_from_Pd_to_its_2_nearest_O_Å": [2.008, 2.009, 2.013]}, "barrier_eV": [1.055, 0.965, 0.888]}, "biaxial_strain_on_(0 0 1)": {"strain_%": [-2.0, -1.0, 0.0, 1.0, 2.0], "stress_GPa": [-10.07, -4.84, 0.0, 4.34, 8.03], "volume_change_per_unit_strain": 1.4, "lowest_form": {"change_in_formation_energy_meV": [434, 224, 0, -230, -465], "mean_distance_from_Pd_to_its_4_nearest_O_Å": [2.198, 2.206, 2.215, 2.224, 2.232]}, "saddle": {"change_in_formation_energy_meV": [794, 397, 0, -404, -822], "mean_distance_from_Pd_to_its_2_nearest_O_Å": [2.014, 2.009, 2.009, 2.017, 2.024]}, "barrier_eV": [1.325, 1.139, 0.965, 0.791, 0.608]}, "uniaxial_stress_along_[1 0 0]": {"strain_%": [-1.0, 0.0, 1.0], "stress_GPa": [-3.23, 0.0, 3.01], "volume_change_per_unit_strain": 0.53, "lowest_form": {"change_in_formation_energy_meV": [113, 0, -120], "mean_distance_from_Pd_to_its_4_nearest_O_Å": [2.211, 2.215, 2.219]}, "saddle": {"change_in_formation_energy_meV": [186, 0, -191], "mean_distance_from_Pd_to_its_2_nearest_O_Å": [2.008, 2.009, 2.01]}, "barrier_eV": [1.039, 0.965, 0.894]}}, "run_times": ["r²SCAN relaxation and search for lower states of the perfect supercell, in the DFT code (144 atoms): 185 s on 8 vCPUs (AMD EPYC).", "r²SCAN relaxation and search for lower states, in the DFT code (145 atoms): 331 s on 8 vCPUs (AMD EPYC).", "r²SCAN relaxations and searches for lower states under strain of the perfect supercell, in the DFT code, 3 runs (144 atoms): 378 to 863 s each on 8 vCPUs (AMD EPYC).", "r²SCAN relaxations and searches for lower states under strain, in the DFT code (145 atoms): 2,186 s on 8 vCPUs (AMD EPYC).", "r²SCAN saddle search and search for lower states, in the DFT code (145 atoms): 1,019 s on 8 vCPUs (AMD EPYC).", "r²SCAN saddle searches and searches for lower states under strain, in the DFT code (145 atoms): 7,724 s on 8 vCPUs (Intel Xeon).", "HSE06 relaxation and search for lower states of the perfect supercell, in the DFT code (144 atoms): 38 s on one H100.", "HSE06 relaxation and search for lower states, in the DFT code (145 atoms): 2,362 s on 16 vCPUs (Intel Xeon).", "HSE06 saddle search and search for lower states, in the DFT code (145 atoms): 1,722 s on 16 vCPUs (AMD EPYC).", "PBEsol relaxation and search for lower states of the perfect supercell, in the DFT code (144 atoms): 92 s on 8 vCPUs (AMD EPYC).", "PBEsol relaxation and search for lower states, in the DFT code (145 atoms): 317 s on 8 vCPUs (Intel Xeon).", "PBEsol saddle search and search for lower states, in the DFT code (145 atoms): 447 s on 8 vCPUs (Intel Xeon)."]}